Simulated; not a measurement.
{"material": "amorphous Al₉₂Hf₈ oxynitride with 50% N", "nominal_atomic_percent": {"Al": 41.22, "Hf": 3.58, "N": 27.6, "O": 27.6}, "how_its_cells_were_made": "The learned potential PET-MAD-S 1.6 cooled 6 melts of about 100 atoms (starting temperature 3400 to 3900 K) at 75 to 86 K/ps, with its pressure corrected to DFT's, to 45% of their starting temperature, and then to 300 K in a few ps. VASP, in r²SCAN+rVV10 without spin, then relaxed each glass's atoms and volume at 0 K. Springs kept the hot anions from pairing. So fast a quench leaves more disorder than a real glass has, and the composition may really crystallise or unmix.", "cell": "Number 5 of 6. One cell's values scatter about the glass's.", "atoms_in_the_cell": {"Al": 43, "Hf": 4, "N": 29, "O": 29}, "structure": {"method": "A learned potential's quench, last relaxed in r²SCAN+rVV10 by our DFT code.", "cubic_cell_side_angstrom": 10.517, "positions_angstrom": {"Al": [[0.4, 2.53, 5.17], [2.03, 4.03, 8.95], [2.7, 5.77, 0.72], [1.09, 7.12, 9.11], [5.57, 9.41, 2.03], [2.46, 0.86, 9.11], [3.25, 2.7, 0.66], [6.05, 8.5, 4.77], [5.07, 4.61, 0.29], [5.48, 3.71, 3.05], [8.37, 7.79, 2.68], [10.37, 1.64, 8.43], [7.21, 2.44, 9.07], [8.27, 0.12, 3.29], [9.67, 9.51, 8.29], [9.73, 5.38, 4.5], [5.17, 7.57, 10.09], [8.54, 7.58, 10.03], [2.82, 5.84, 3.4], [7.27, 1.74, 1.57], [1.34, 7.34, 5.87], [7.17, 5.66, 6.17], [5.29, 0.25, 9.83], [3.66, 2.25, 5.45], [8.55, 0.85, 6.29], [9.89, 4.37, 9.95], [8.27, 4.85, 1.74], [7.26, 5.43, 9.16], [8.84, 8.26, 5.57], [4.86, 0.58, 3.95], [4.38, 6.15, 5.37], [8.34, 10.39, 0.16], [5.56, 6.45, 2.32], [8.6, 3.5, 7.03], [1.64, 0.06, 6.15], [8.44, 3.05, 3.97], [4.83, 4.0, 7.73], [0.4, 9.72, 3.92], [3.18, 8.8, 4.12], [1.92, 4.58, 6.22], [9.93, 5.98, 7.49], [5.82, 0.95, 6.81], [0.7, 3.72, 2.24]], "Hf": [[3.69, 8.8, 7.26], [0.57, 0.66, 1.0], [2.69, 8.98, 1.23], [6.82, 8.59, 7.82]], "N": [[5.43, 10.13, 8.01], [9.91, 7.69, 8.73], [4.77, 5.39, 3.67], [4.04, 9.88, 2.9], [10.23, 3.57, 3.84], [3.24, 4.28, 10.24], [1.63, 8.98, 5.17], [4.97, 9.25, 0.32], [8.51, 9.62, 6.79], [7.35, 1.95, 7.26], [8.23, 5.22, 7.62], [4.38, 8.05, 5.43], [4.46, 6.41, 0.8], [6.87, 1.18, 10.37], [9.08, 9.1, 3.9], [6.42, 8.03, 2.96], [7.31, 3.26, 2.6], [1.38, 2.34, 9.02], [6.84, 7.16, 9.37], [10.06, 6.86, 5.77], [8.86, 6.05, 3.02], [2.49, 5.96, 5.25], [1.1, 9.78, 2.29], [6.04, 4.01, 9.21], [8.92, 0.78, 1.71], [1.88, 5.04, 2.17], [7.14, 7.49, 5.89], [0.63, 5.28, 8.95], [1.9, 10.19, 10.34]], "O": [[4.69, 2.4, 6.87], [0.59, 0.8, 4.85], [8.61, 5.57, 10.4], [4.84, 2.39, 4.12], [4.57, 7.57, 8.41], [3.39, 0.56, 5.21], [9.77, 0.41, 9.66], [0.34, 0.1, 7.48], [9.82, 2.19, 6.63], [0.17, 4.51, 6.38], [3.94, 1.46, 9.98], [3.08, 4.38, 7.54], [9.03, 3.03, 8.98], [2.11, 3.0, 5.44], [4.76, 3.21, 1.5], [8.56, 8.5, 1.03], [1.71, 2.29, 1.58], [6.55, 5.29, 1.34], [2.78, 0.06, 7.57], [2.87, 7.54, 2.93], [5.45, 5.2, 6.49], [8.1, 4.27, 5.3], [9.84, 3.82, 1.1], [6.0, 10.4, 5.23], [1.97, 7.3, 0.09], [6.49, 0.4, 2.66], [8.35, 1.37, 4.58], [8.02, 9.34, 9.28], [1.95, 7.61, 7.58]]}}, "density": {"method": "The volume that VASP's r²SCAN+rVV10 gave after the learned potential's quench.", "known_error": "It was 4% from the measured density (root mean square) in 45 oxide glasses and dense films.", "g_per_cm3": 3.92}, "thermal_conductivity": {"method": "Calculated by the harmonic theory of Allen and Feldman, in r²SCAN+rVV10 without spin, by our plane-wave PAW DFT code. That relaxed the cell's atoms again at its volume, to 0.003 eV/Å, and found its force constants by perturbation theory, at 500 eV and Γ. They were interpolated to 4×4×4 wavevectors, with the long-ranged forces of the Born charges. A mode's diffusivity sums its couplings to the others by the heat flux, and we gave that sum's delta function a Gaussian's standard deviation of 1.5 meV, which is four spacings of the lower half of the modes. The modes have Bose–Einstein statistics, and the structure is frozen at every temperature. Anharmonicity, the long free paths of sound waves, any electrons' heat and a film's interfaces are left out.", "known_error": "It usually reads low, and it failed its check on films. For about 55 bulk oxide glasses at room temperature, it gave a median 0.8 of the measured value, and 0.65 to 1.1 for eight in ten. About a quarter of those were measured as diffusivities, which we multiplied by our own heat capacities. For 19 oxide and nitride films the median was 0.8 too, but that range was 0.5 to 1.6, and it predicted the changes between one laboratory's films no better than assuming none. In–Zn and In–Ga–Zn oxides read 0.45 to 0.75, and no oxide of Hf or Zr could be checked. Other temperatures are nearly unchecked, and the cold values can be much lower still, as Si₃N₄'s was at 100 K.", "cautions": ["Some of these results are doubtful; see the notes after them."], "at_300_k_w_per_m_k": 1.39, "along_x_y_and_z_at_300_k_w_per_m_k": [1.37, 1.37, 1.42], "by_temperature_w_per_m_k": {"100 K": 0.495, "150 K": 0.814, "200 K": 1.06, "250 K": 1.25, "300 K": 1.39, "400 K": 1.56, "500 K": 1.66, "600 K": 1.73}, "notes_on_the_results": {"cautions": ["In this cell, some interpolated modes away from Γ are imaginary, and are left out.", "In this cell, halving or doubling the Gaussian changes the value at 100 K by 14%."]}}, "dielectric_response": {"method": "Perturbation theory in r²SCAN+rVV10 by our DFT code, on a shifted 2×2×2 mesh, with the ions' part from the harmonic modes at Γ. One soft mode can dominate that part in a cell.", "known_error": "These weren't themselves checked against measurements. In 356 oxide cells both constants were a median 2% above those of a method in VASP, whose static constant erred by about 25% against measured oxides. That one was 1.6 to 1.8 times too high for five of nine films with much La or Zr, and only 0.4 to 0.6 of the four highest measured constants, those of Nb₂O₅, SrTa₂O₆, LaLuO₃ and a bismuth borate.", "electronic_dielectric_constant": 3.82, "static_dielectric_constant": 10.7, "mean_born_charges_e": {"Al": 2.71, "Hf": 4.15, "N": -2.45, "O": -2.14}}, "run_times": ["r²SCAN+rVV10 relaxation, perturbation theory with a field and Allen–Feldman sums in our DFT code (105 atoms): 408 s on 16 vCPUs (AMD EPYC)."]}